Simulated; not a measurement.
{"fragment": "O", "formula": "O", "covered_by": "C*, 4 in the cell, or 4.0 a nm²", "face": "Rh(111)", "about": "Part of a network of reactions for the thermal atomic layer deposition of Rh on itself. The slab was cut from the crystal at rev-vdW-DF2's lattice (a = 3.811 Å), and is 6.6 Å thick, with its lowest 50% of atoms held. In rev-vdW-DF2's tests of this slab with Cl, CO and an adatom, a finer k-mesh than the energies' moved an energy of adsorption by up to 0.01 eV (0.6%), a wider cell (where the site was the same) by 0.04 eV (2.1%), and more held layers by 0.06 eV (3.0%), where the percentages are of those energies' mean size. The clean slab has no moment in rev-vdW-DF2, but r²SCAN+rVV10 has a magnetic state that is 3 meV an atom lower, which isn't used.", "method": "Plane-wave PAW DFT in our DFT code. rev-vdW-DF2 made the structures and vibrations, from starts that learned potentials proposed, and r²SCAN+rVV10, optB88-vdW and RPBE are single points on those structures. optB88-vdW is close kin to rev-vdW-DF2, so their agreement shows little. RPBE has no dispersion, so it binds large fragments too weakly, to the slab and to each other. A star marks what is adsorbed. Energies are electronic, with no zero-point energy unless they say so. PET-MAD ran with D3 dispersion. The slab is Rh64, with its lowest 32 atoms held, in a cell of 1.01 nm² by 20 Å, with a dipole correction. Its k-mesh is 2×2 shifted for structures and 3×3 shifted for energies, which are extrapolated from a Gaussian smearing of 0.2 eV. Each energy had a search for lower electronic states. rev-vdW-DF2's also tested for a magnet, and the other methods have spin only where it found one. In a bond or a structure the slab's atoms are marked (s) and the layer's (l), and z is from the slab's highest atom under the layer alone. Atoms count as bonded within 1.22 times the sum of their covalent radii plus 0.1 Å, and hollows of different stacking aren't told apart. Wavenumbers are with the slab held still, so by the reduced mass the stretch of a bond to one of its atoms is too low, by up to about half where that atom is much the lighter. The layer is held still too, so the stretch of a heavy atom's bond to one of its light atoms can be several times too low. The layer's copies are spectators, and whatever the equation names is added to them. Every structure has that same count, which stay whole on the slab but are arranged anew, and its energy is taken against the layer alone, as its own search arranged it, which needn't be the lowest way. What is added can squeeze the spectators into the rest of a small cell, which can cost more than on a wide face at this coverage. Only a metal atom that is added, bare or in a complex, may bond to spectators, and not if one of its ligands is their like. Any other bond to one counts as another species, and so as another step. Whether such a layer would form, or last at a process's temperature, isn't tested here.", "the_layer_alone_in_rev-vdW-DF2": {"copies_by_their_bonds": {"C to 3 Rh": 4}}, "known_errors": ["Against 9 binding energies of H, O and small molecules on Ru, Rh and Ir, derived from measurements, the mean absolute error was 0.33 eV (29% of the mean size) in rev-vdW-DF2, 0.49 (43%) in r²SCAN+rVV10, 0.33 (29%) in optB88-vdW and 0.29 (25%) in RPBE. In rev-vdW-DF2, all of them were too strong. RPBE's error is mostly that of NH₃ and two alkanes, which it binds too weakly or not at all. In rev-vdW-DF2, 7 differences between them of over 0.2 eV (0.61 on average) were 25% off, and 100% had the right sign. So rev-vdW-DF2 missed our pass mark (0.2 eV and 25%, with differences under 50% off and 85% right in sign). Trends between faces are barely tested. No measured case had a halogen, a precursor or a large ligand, or was on Mo or a compound.", "That check is of clean faces. Among spectators only two values were checked, water's binding among O on Ru and CO's barrier to burning among O on Rh (with 0.44 of a layer, against the measured 0.5), and the mean absolute error was 0.18 eV (20% of the mean size) in rev-vdW-DF2, 0.33 (37%) in r²SCAN+rVV10, 0.18 (21%) in optB88-vdW and 0.27 (30%) in RPBE. These are too few for a pass.", "A lower arrangement may exist. A fragment that is no step's reactant has seldom had such a start.", "Of 161 random states and tops on covered faces, a search twice as long from another seed found one lower by over 0.1 eV for 29 (18%), by 1.12 eV at most, and only a higher one for 25. It found one for 1 of the 2 that had none.", "In 14 random cases with no spin in the narrower cells, VASP's r²SCAN+rVV10 gave the saddles' heights over their two ends within 0.008 eV of this program's on average (1.0% of their mean size), and 0.04 eV at worst."], "search": "The learned potential PET-MAD relaxed 56 starts, and then 32 changes to the lowest. Another learned potential relaxed the lowest again. DFT relaxed 3 of the proposed structures.", "reaction": "H2O(g) → O* + H2(g)", "its_energy_eV": {"covered": {"rev-vdW-DF2": 0.53, "r²SCAN+rVV10": 0.52, "optB88-vdW": 0.49, "RPBE": 0.94, "range": "0.45 eV, 73% of their mean size (0.04 eV without RPBE)", "signs": "agree"}, "clean": {"rev-vdW-DF2": 0.21, "r²SCAN+rVV10": 0.17, "optB88-vdW": 0.16, "RPBE": 0.61}}, "rise_from_the_clean_face_eV": {"rev-vdW-DF2": 0.32, "r²SCAN+rVV10": 0.35, "optB88-vdW": 0.33, "RPBE": 0.33, "range": "0.03 eV, 9% of their mean size (0.03 eV without RPBE)", "signs": "agree"}, "in_rev-vdW-DF2": {"bonded": "O to 3 Rh", "bonded_on_the_clean_face": "O to 3 Rh", "bonds_to_the_slab_Å": {"O1–Rh(s)": [1.99, 1.99, 2.0]}, "bader_charge_e": -0.72, "work_function_eV": {"the_layer_alone": 5.79, "with_it": 5.92}, "wavenumbers_cm-1": "344 346 509", "to_the_nearest_spectators_Å": ["O1–C(l) 4.11", "O1–C(l) 4.12", "O1–C(l) 4.14"], "structure_Å": "O1 0.00 0.00 1.27; Rh(s) -0.04 -1.54 -0.01; Rh(s) -1.31 0.80 -0.01; Rh(s) 1.35 0.75 0.00; C(l) 2.81 -2.99 1.02; C(l) -4.04 -0.78 0.98; C(l) 1.35 3.90 1.01"}, "run_times": ["a search for a fragment's layers with the learned potential PET-MAD (78 atoms): 1,250 s on 16 vCPUs (AMD EPYC).", "anneals by molecular dynamics, and relaxations with a learned potential, and not DFT (68 atoms): 136 s on one shared H100.", "relaxations with a learned potential, and not DFT, 2 runs (68 to 69 atoms): 1 s each on one shared H100.", "rev-vdW-DF2 relaxation of a slab in our DFT code, 7 runs (68 to 69 atoms): 26 to 59 s each on 16 vCPUs (AMD EPYC).", "rev-vdW-DF2 single point on a slab in our DFT code, with a search for lower electronic states, 4 runs (68 to 69 atoms): 32 to 359 s each on 16 vCPUs (AMD EPYC).", "a search for a fragment's poses with the learned potential PET-MAD (65 atoms): 32 s on 16 vCPUs (AMD EPYC).", "a search for a fragment's poses among spectators with the learned potential PET-MAD (69 atoms): 130 s on 16 vCPUs (AMD EPYC).", "r²SCAN+rVV10 single point on a slab in our DFT code, with a search for lower electronic states, 2 runs (68 to 69 atoms): 130 to 168 s each on 16 vCPUs (AMD EPYC).", "optB88-vdW single point on a slab in our DFT code, with a search for lower electronic states, 2 runs (68 to 69 atoms): 66 to 72 s each on 16 vCPUs (AMD EPYC).", "RPBE single point on a slab in our DFT code, with a search for lower electronic states, 2 runs (68 to 69 atoms): 37 to 45 s each on 16 vCPUs (AMD EPYC).", "rev-vdW-DF2 force constants of an adsorbate by finite differences in our DFT code (69 atoms): 79 s on 16 vCPUs (AMD EPYC)."]}